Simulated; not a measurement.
{"formula": "FeSn(BO3)2", "space_group": "P-1", "property": "orbital make-up of the electronic states", "method": {"name": "r²SCAN+U (U = 2.5 eV on Fe), with Löwdin's projections of the states", "program": "our DFT code", "known_error": "In our tests on eleven compounds of Cr to Ni, VASP's U, which acts on other orbitals than our DFT code's, gave the d states 1 to 9 points more of the valence edge, in one made the lowest empty state another band's, and moved the d states' centre up by up to 0.4 eV and the anion's p down by up to 0.6 in the five where those were compared, while another choice of orbitals often changes a share by 10 to 60% of itself."}, "notes": ["Our DFT code projects the states on free atoms' orbitals, made orthogonal by Löwdin's method, and our own script averages over energy, so counts and shares are approximate.", "A shell's centre is the mean energy of the middle 80% of its filled states, over all its element's atoms, and its marks are the means around their 10% and 90% points. Its count includes its share of the bonds, so a formally empty shell has one too.", "What a shell has below the lowest energy that is counted, as in the 2s bands of N, O and F, is left out, so its count can be short.", "Energies are from the valence-band top, and states are counted down to −12 eV, or −17 for Sn 5s. A shell may have gaps between its marks, so its centre is a mean and needn't be a level. Weight in a distant band can pull a mark far out, and the centre too.", "The U lowers the filled states of the shell that it acts on and raises the empty ones, so these figures depend on its size.", "The shares of the highest filled and the lowest empty state are means over any states that are degenerate with them. Those within 0.3 eV can differ, since a flatter band nearby can outweigh that state.", "These states are calculated without spin–orbit coupling, which would split Sn 5p.", "The remaining notes are on the crystal's structure and ground state.", "The crystal's structure is within 0.1 Å of space group R-3.", "In our tests on oxides, the gap in r²SCAN with a U missed measured ones by 0.5 eV on average, and was about as often too wide as too narrow.", "r²SCAN+U can choose the wrong magnetic order, or give one to a crystal that really has none.", "With a U, an order of the d orbitals can distort a crystal far more than it really does."], "caution": "Some of these results are doubtful; see the notes after them.", "values": {"filled_shells": {"Fe 3d": {"electrons_per_atom": 6.2, "centre_eV": -3.22, "lower_mark_eV": -6.0, "upper_mark_eV": -0.3}, "Sn 5s": {"electrons_per_atom": 0.7, "centre_eV": -9.03, "lower_mark_eV": -9.8, "upper_mark_eV": -5.1}, "Sn 5p": {"electrons_per_atom": 0.9, "centre_eV": -6.62, "lower_mark_eV": -8.3, "upper_mark_eV": -3.7}, "B 2p": {"electrons_per_atom": 1.0, "centre_eV": -6.39, "lower_mark_eV": -8.1, "upper_mark_eV": -3.8}, "O 2p": {"electrons_per_atom": 5.0, "centre_eV": -4.78, "lower_mark_eV": -8.0, "upper_mark_eV": -2.3}}, "shares_within_0.3_eV_of_the_valence_band_top_percent": {"Fe 3d": 93, "O 2p": 6, "the rest": 1}, "shares_within_0.3_eV_of_the_conduction_band_bottom_percent": {"Sn 5s": 37, "O 2p": 15, "B 2p": 3, "Fe 3d": 1, "Sn 5p": 1, "the rest": 42}, "shares_of_the_highest_filled_state_percent": {"Fe 3d": 92, "O 2p": 7, "the rest": 1}, "shares_of_the_lowest_empty_state_percent": {"Sn 5s": 36, "O 2p": 13, "B 2p": 1, "Fe 3d": 1, "the rest": 49}}, "structure": {"cell": {"a": 4.731, "b": 4.749, "c": 5.739, "alpha": 90.47, "beta": 113.99, "gamma": 119.7}, "sites": [["Fe", "1a", 0, 0, 0], ["Sn", "1g", 0, 0.5, 0.5], ["B", "2i", 0.4921, 0.2462, 0.7396], ["O", "2i", 0.2072, 0.9544, 0.742], ["O", "2i", 0.2133, 0.7464, 0.2599], ["O", "2i", 0.4835, 0.5314, 0.7401]], "relaxed_in": "r²SCAN+U (U = 2.5 eV on Fe)", "starting_structure": "a calculated one, made by putting other elements into a structure from the Materials Project or the Crystallography Open Database and relaxing it with the learned potential PET-OMat"}, "ground_state": {"method": "r²SCAN+U", "program": "our DFT code", "energy_above_hull_meV_per_atom": 0, "magnetic_order": "antiferromagnetic"}, "notes_on_the_results": {"notes": ["The rest of the states lies in shells that aren't named, such as most elements' outer s, or in no orbital, as between the atoms. At the conduction-band bottom it is so large that the named shells are a poor description. Most metals' empty p shells aren't projected on, so their neighbours' counts and shares take in part of that weight.", "The remaining notes are on the crystal's structure and ground state.", "The crystal's relaxation began in space group R-3 with 10 atoms in the primitive cell, and didn't keep that symmetry.", "The electrons with a U may settle in several states, and this is the lowest that a search found in this cell."]}, "run_times": {"this_property": ["Our DFT code, r²SCAN+U single point with density of states (20 atoms, 120 k-points, 960-point k-mesh for the density of states, spin-polarised): 2.8 min on 16 vCPUs (AMD EPYC)."]}}